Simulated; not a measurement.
{"formula": "C6H18Cl4MnN2", "space_group": "P2_1/c", "property": "relaxed structure and formation energy", "method": {"name": "r²SCAN+rVV10", "program": "dft", "known_error": "On molecular and organic crystals with hydrogen in our tests, none with a Hubbard U, it put 14 formation energies 0.1 eV per atom below their measured enthalpies, and made volumes 5% too small, on average. Its competing phases and elements may have used any of our builds. Put on one zero, their energies agreed within 0.13 meV per atom in nine of ten, but about one magnetic run in fifty ended in another state."}, "notes": ["The hull is built from a list of measured and predicted phases of these elements, in the same method. Most of those were relaxed by a learned potential and then loosely by DFT, which in a few left the potential's cell as it was.", "In our tests the cohesive energies of 22 transition metals missed by 0.4 eV per atom on average, and a compound carries its elements' errors in proportion.", "The formation energy leaves out zero-point energy, which matters with so much hydrogen, and in our tests those of compounds rich in N–H bonds lay 0.06 to 0.19 eV per atom below their measured enthalpies.", "An organic compound can lie far above the hull and still keep, since its bonds change only over high barriers.", "The groups are judged by their atoms' distances, and leave out bonds to metals.", "A label such as H1 counts that element's sites, in the structure's order.", "The formation energy is relative to N₂ molecules, H₂ molecules, antiferromagnetic δ-Mn (lower in r²SCAN+rVV10 than its usual form), graphite and Cl₂ molecules.", "Our list of phases has no other structure of this formula, so none was compared.", "Without a U, the gap in r²SCAN+rVV10 of a compound with moments on an open d shell can be several times too narrow.", "r²SCAN+rVV10 can choose the wrong magnetic order, or give one to a crystal that really has none."], "structure": {"cell": {"a": 13.381, "b": 7.234, "c": 7.036, "beta": 92.97}, "sites": [["N", "4e", 0.1715, 0.0171, 0.4938], ["H", "4e", 0.1134, 0.5515, 0.0542], ["H", "4e", 0.1614, 0.0088, 0.3478], ["H", "4e", 0.1679, 0.156, 0.528], ["H", "4e", 0.267, 0.7102, 0.0196], ["H", "4e", 0.2736, 0.5553, 0.2146], ["H", "4e", 0.3475, 0.028, 0.3184], ["H", "4e", 0.3532, 0.1828, 0.5115], ["H", "4e", 0.4566, 0.695, 0.0096], ["H", "4e", 0.4638, 0.5367, 0.1991], ["Mn", "2a", 0, 0, 0], ["C", "4e", 0.2693, 0.5644, 0.0596], ["C", "4e", 0.3557, 0.0359, 0.4739], ["C", "4e", 0.4556, 0.5469, 0.0434], ["Cl", "4e", 0.0192, 0.7287, 0.2308], ["Cl", "4e", 0.1842, 0.0447, 0.0311]], "relaxed_in": "r²SCAN+rVV10", "before_relaxation": {"source": "a measured one from the Crystallography Open Database", "space_group": "P2_1/c", "cell": {"a": 13.294, "b": 7.291, "c": 7.165, "beta": 93.77}, "sites": [["N", "4e", 0.1726, 0.0184, 0.5046], ["H", "4e", 0.1245, 0.5441, 0.0576], ["H", "4e", 0.1629, 0.0113, 0.3807], ["H", "4e", 0.1706, 0.1354, 0.5398], ["H", "4e", 0.2721, 0.6878, 0.0285], ["H", "4e", 0.281, 0.5522, 0.1985], ["H", "4e", 0.3451, 0.028, 0.3441], ["H", "4e", 0.3535, 0.1645, 0.5136], ["H", "4e", 0.4595, 0.6748, 0.01], ["H", "4e", 0.4688, 0.5361, 0.1774], ["Mn", "2a", 0, 0, 0], ["C", "4e", 0.2711, 0.5593, 0.0634], ["C", "4e", 0.3547, 0.0358, 0.4793], ["C", "4e", 0.4588, 0.5457, 0.0424], ["Cl", "4e", 0.0187, 0.735, 0.2386], ["Cl", "4e", 0.1854, 0.0426, 0.0324]]}}, "values": {"formation_energy_eV_per_atom": -0.492, "energy_above_hull_meV_per_atom": 47, "cohesive_energy_eV_per_atom": 3.93, "band_gap_eV": 3.66, "gap_is_direct": false, "least_direct_gap_eV": 3.69, "density_g_per_cm3": 1.54, "volume_Å3_per_atom": 10.97, "magnetic_order": "antiferromagnetic", "kind_of_order_is_decided_in_this_method": true, "net_moment_μB_per_formula_unit": 0.0, "covalent_groups_of_non_metals_per_formula_unit": {"C6H18N2": 1}, "dimensions_of_bonding": 2, "is_polar": false, "nearest_neighbours_Å": {"N–H": 1.03, "H–C": 1.09, "H–Cl": 2.18, "Mn–Cl": 2.48}, "neighbours": {"N": "3 H (2 at 1.03 and 1 at 1.04 Å) and 1 C at 1.49 Å", "H1 and H3": "1 N at 1.03 to 1.04 Å, facing 1 Cl at 2.18 to 2.22 Å (N–H···Cl 164 to 166°)", "H2": "1 N at 1.03 Å, facing 1 Cl at 2.28 Å (N–H···Cl 162°)", "H4, H5, H6, H7, H8 and H9": "1 C at 1.09 to 1.10 Å", "Mn": "6 Cl (2 at 2.48, 2 at 2.54 and 2 at 2.55 Å) [MnCl₆ octahedron]", "C1": "2 H at 1.09 Å (108° apart), 1 N at 1.49 Å and 1 C at 1.52 Å (N–C–C 111°)", "C2 and C3": "2 H at 1.10 Å (106 to 107° apart) and 2 C at 1.52 Å (C–C–C 111 to 113°)", "Cl1": "1 H at 2.22 Å (bonded to another atom) and 2 Mn at 2.54 and 2.55 Å (Mn–Cl–Mn 165°)", "Cl2": "1 H at 2.18 Å (bonded to another atom) and 1 Mn at 2.48 Å"}, "lowest_mixture_of_other_formulas": [{"formula": "CH4", "space_group": "I-43m", "share_of_atoms": 0.403, "formation_energy_eV_per_atom": -0.258, "structure_is_from": "the Materials Project"}, {"formula": "NH4MnCl3", "space_group": "P2_1/c", "share_of_atoms": 0.29, "formation_energy_eV_per_atom": -1.03, "structure_is_from": "Alexandria"}, {"formula": "NH4Cl", "space_group": "P-43m", "share_of_atoms": 0.194, "formation_energy_eV_per_atom": -0.706, "structure_is_from": "the Materials Project"}, {"formula": "C", "share_of_atoms": 0.113}], "energy_above_that_mixture_meV_per_atom": 47}, "measured": ["Measured at 295 K: a = 13.294 Å, b = 7.291 Å, c = 7.165 Å and β = 93.77° (Thesis 1, 1996; COD 1559912). The relaxed volume is 1.9% smaller. In the measured cell, the relaxed fractional coordinates put every atom but H within 0.08 Å of its measured place, and every H within 0.24 Å. A measured place of H is often rough, above all where it was found with X-rays, which hardly see H and put it too near the atom that it is bonded to.", "Measured: volume 11.18 Å³/atom (295 K, diffraction)."], "notes_on_the_results": {"notes": ["DFT reaches this structure both by itself and after a learned potential has taken the relaxation's first steps. No distortion of lower symmetry was looked for, except any that an order of spins or orbitals brings, so the crystal may be unstable against one.", "Through its 6 Cl, Mn shares corners with 4 Mn (Mn–Cl–Mn 165°). That count leaves out N and C.", "The strongest bonds, judged by their lengths, form layers and separate C₆H₁₈N₂ groups, and the shortest contact between those is H–Cl at 2.18 Å. Between atoms other than H it is N–Cl at 3.19 Å.", "The relaxed crystal is itself among the listed phases, and the Materials Project or the COD lists a sample in its space group.", "The band gap is indirect, from the zone-boundary point k = (0, 0, 0.5) to the zone-boundary point k = (0.5, 0, 0). The least direct gap lies at the zone-boundary point k = (0.5, 0, −0.5). Here k is in the reciprocal axes of the conventional cell."]}, "run_times": {"relaxation_and_ground_state": ["The learned potential PET-OMat, first guess at the structure, which DFT may not use (62 atoms): 23 s on 4 vCPUs (Intel Xeon).", "r²SCAN+rVV10 single point, 15 runs (spin-polarised): from 12 s (62 atoms, 18 k-points) to 44 s (124 atoms, 12 k-points, light settings) on 16 vCPUs, summing to 5.0 min.", "r²SCAN+rVV10 relaxation, 4 runs (62 atoms, spin-polarised): from 26 s (12 k-points, 7 steps) to 1.7 min (75 k-points, 6 steps) on 16 vCPUs (AMD EPYC), summing to 3.4 min.", "r²SCAN+rVV10 single point with band energies, 3 runs (62 atoms, 75 k-points, spin-polarised): from 54 s (bands at 34 k-points) to 94 s (bands at 111 k-points) on 16 vCPUs (AMD EPYC), summing to 3.9 min.", "Together these used 3.3 vCPU-hours."]}}